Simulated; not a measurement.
{"formula": "MnTi3V2(PO4)6", "space_group": "R3", "property": "Bader charges", "method": {"name": "r²SCAN+U (U = 1.7 eV on Mn, 1.4 eV on Ti and 1 eV on V), with Bader's analysis of the density", "program": "our DFT code", "known_error": "In our tests on over 100 crystals, our DFT code's and VASP's mean charges of an element differed by 0.01 e in the median, and by about 0.3 e at most, in perchlorates, where our DFT code's match a calculation with all the electrons."}, "notes": ["Sites are numbered by element in the order of the structure's list, and are given only where an element's atoms differ by 0.05 e or more.", "A Bader charge is not an oxidation state: in a salt it's usually smaller, and in an alloy it also counts how the atoms share the space.", "Our own script averages the atoms' charges, and gives any maximum of the density on a bond between two like atoms of a non-metal or metalloid to those atoms.", "The remaining notes are on the crystal's structure and ground state.", "In our tests on oxides, the gap in r²SCAN with a U missed measured ones by 0.5 eV on average, and was about as often too wide as too narrow.", "r²SCAN+U can choose the wrong magnetic order, or give one to a crystal that really has none."], "caution": "The crystal's structure or ground state is in some doubt; see the notes after the results.", "values": {"mean_charges_e": {"Mn": 1.63, "Ti": 2.47, "V": 1.66, "P": 3.9, "O": -1.49}, "charges_of_unlike_sites_e": {"O1": -1.43, "O2": -1.44, "O3": -1.5, "O4": -1.5, "O5": -1.55, "O6": -1.55, "O7": -1.45, "O8": -1.5}, "mean_basin_volumes_Å3": {"Mn": 9.5, "Ti": 6.9, "V": 11.7, "P": 2.8, "O": 15.3}}, "structure": {"cell": {"a": 8.615, "c": 20.66}, "sites": [["Mn", "3a", 0, 0, -0.0012], ["Ti", "3a", 0, 0, 0.2091], ["Ti", "3a", 0, 0, 0.5015], ["Ti", "3a", 0, 0, 0.7125], ["V", "3a", 0, 0, 0.357], ["V", "3a", 0, 0, 0.8561], ["P", "9b", 0.0355, 0.3679, 0.7703], ["P", "9b", 0.0438, 0.6725, 0.2717], ["O", "9b", 0.0028, 0.1892, 0.163], ["O", "9b", -0.001, 0.8083, 0.6666], ["O", "9b", 0.0206, 0.1819, 0.78], ["O", "9b", 0.0181, 0.8375, 0.279], ["O", "9b", 0.1185, 0.4544, 0.7079], ["O", "9b", 0.1624, 0.6963, 0.5918], ["O", "9b", 0.1687, 0.7034, 0.2143], ["O", "9b", 0.1608, 0.4928, 0.1032]], "relaxed_in": "r²SCAN+U (U = 1.7 eV on Mn, 1.4 eV on Ti and 1 eV on V)", "starting_structure": "a calculated one from the Materials Project"}, "ground_state": {"method": "r²SCAN+U", "program": "our DFT code", "energy_above_hull_meV_per_atom": 28, "magnetic_order": "ferrimagnetic", "kind_of_order_is_decided_in_this_method": false}, "notes_on_the_results": {"notes": ["The remaining notes are on the crystal's structure and ground state.", "The magnetic order is undecided, since the lowest states are too close to rank with confidence.", "The gap depends on the order: in r²SCAN+U and on the same k-points, another state, with opposed spins and no net moment, has a gap that is 0.05 eV wider."]}, "run_times": {"this_property": ["Our DFT code, r²SCAN+U single point with Bader charges (36 atoms, 98 k-points, spin-polarised): 78 s on 16 vCPUs (AMD EPYC)."]}}